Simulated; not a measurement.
{"formula": "Dy3CuGeS7", "space_group": "P6_3", "property": "surface energy and band edges", "of": {"face": "(0 0 0 1)", "terminations": ["S, with 3 Dy at 1.21 Å beneath it as cut", "Ge, with 3 S at 0.93 Å beneath it as cut"]}, "method": {"name": "r²SCAN on a slab, with HSE06 for the band edges that are marked so", "program": "our DFT code", "known_error": "We haven't tested such a face's values against measurement."}, "notes": ["The surface stress is rough: in our test on one face of a metal, it went from 0.8 to 1.9 N/m with the mesh and the thickness.", "The cut isn't flat, but goes round some atoms.", "The cut breaks 10.8 Dy–S (2.79 to 3.30 Å) and 2.4 Ge–S (2.19 Å) bonds per nm², besides 1.2 Cu–Cu (2.92 Å) contacts, for the two new faces together.", "The slab's two sides differ, so its energy and stress are their means, and any pair of numbers is in the order of the terminations.", "The slab is bare and stoichiometric. A learned potential (PET-OMat) chose its cut and starting positions, from which r²SCAN relaxed it, with its middle held. A reconstruction may have been missed.", "The remaining notes are on the crystal's structure and ground state.", "Dy is calculated as trivalent, with its 4f electrons held in the core, so their moment and levels are left out. Its PAW file is pslibrary's, regenerated with an added f projector that was set by agreement with VASP.", "r²SCAN puts Cu's and Ag's filled d levels too high, so such a compound's gap is typically 0.6 to 1.1 eV too narrow, and can close."], "caution": "Some of these results are doubtful; see the notes after them.", "values": {"mean_surface_energy_J_per_m2": 0.79, "ionisation_energy_eV": null, "electron_affinity_eV": null, "mean_tensile_surface_stress_averaged_over_directions_N_per_m": 1.2, "outer_atoms_move_out_from_slab_middle_A": [{"S": -0.17}, {"Ge": -0.46}]}, "structure": {"cell": {"a": 9.822, "c": 5.837}, "sites": [["Dy", "6c", 0.1357, 0.3582, 0], ["Cu", "2a", 0, 0, 0.0665], ["Ge", "2b", "1/3", "2/3", 0.4181], ["S", "2b", "1/3", "2/3", 0.7933], ["S", "6c", 0.1013, 0.2586, 0.5451], ["S", "6c", 0.0982, 0.577, 0.2587]], "relaxed_in": "r²SCAN", "starting_structure": "a calculated one from the Materials Project", "slab": {"atoms": 72, "thickness_A": 17.5, "surface_cell": {"a": 9.82, "b": 9.82, "gamma": 120.0}}}, "ground_state": {"method": "r²SCAN", "program": "our DFT code", "energy_above_hull_meV_per_atom": 0, "magnetic_order_without_4f_moments": "none"}, "notes_on_the_results": {"notes": ["Once relaxed, the slab seems to have an electric field inside, which tilts its levels from one face to the other. So its levels are unreliable, and aren't given as values.", "The slab has no gap, because its faces have states of their own or charge passes between them. Moments or a larger reconstruction could open a gap and lower the energy.", "Another cut of this face gives 0.83 J/m², as the mean of its two sides."]}, "run_times": {"this_property": ["The learned potential PET-OMat, first guess at the structure, which DFT may not use (24 atoms): 9 s on 4 vCPUs (AMD EPYC).", "The learned potential PET-OMat, screening and relaxations of candidate slabs, 4 runs (at most 128 atoms): from 56 s (1 face) to 7.3 min (14 faces) on 16 vCPUs, summing to 12 min.", "Our DFT code, r²SCAN relaxation in a fixed cell, 9 runs (cell with vacuum): from 27 s (48 atoms, 6 k-points, 5 steps) to 10 min (144 atoms, 6 k-points, 8 steps) on 16 vCPUs (AMD EPYC), summing to 19 min.", "Our DFT code, r²SCAN single point, 29 runs: from 15 s (48 atoms, 6 k-points, cell with vacuum) to 19 min (120 atoms, 30 k-points, cell with vacuum) on 16 vCPUs (AMD EPYC), summing to 97 min.", "Our DFT code, r²SCAN single point, 5 runs (24 atoms): from 23 s (36 k-points) to 41 s (28 k-points) on 4 vCPUs (AMD EPYC), summing to 2.6 min.", "Our DFT code, r²SCAN single point with band energies, 3 runs (cell with vacuum): from 99 s (72 atoms, 12 k-points, bands at 18 k-points) to 7.8 min (144 atoms, 6 k-points, bands at 14 k-points) on 16 vCPUs (AMD EPYC), summing to 11 min.", "Our DFT code, r²SCAN single point with band energies (24 atoms, 36 k-points, bands at 1 k-point): 24 s on 4 vCPUs (AMD EPYC).", "Our DFT code, HSE06 single point with band energies (24 atoms, 36 k-points, bands at 3 k-points): 6.3 min on 16 vCPUs (AMD EPYC).", "Our DFT code, HSE06 single point, 3 runs (48 atoms, cell with vacuum): from 18 min (6 k-points) to 36 min (9 k-points) on 16 vCPUs (AMD EPYC), summing to 76 min.", "Our DFT code, HSE06 single point (96 atoms, 2 k-points, cell with vacuum): 63 min on 32 vCPUs (Intel Xeon).", "Together these used 92 vCPU-hours.", "These runs were for 8 cuts of its faces together."]}}